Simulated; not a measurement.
{"formula": "RbAuC2", "space_group": "P4/mmm", "property": "Bader charges", "method": {"name": "r²SCAN, with Bader's analysis of the density", "program": "our DFT code", "known_error": "In our tests on over 100 crystals, our DFT code's and VASP's mean charges of an element differed by 0.01 e in the median, and by about 0.3 e at most, in perchlorates, where our DFT code's match a calculation with all the electrons."}, "notes": ["A Bader charge is not an oxidation state: in a salt it's usually smaller, and in an alloy it also counts how the atoms share the space.", "Our own script averages the atoms' charges, and gives any maximum of the density on a bond between two like atoms of a non-metal or metalloid to those atoms.", "The values leave out spin–orbit coupling.", "The remaining notes are on the crystal's structure and ground state.", "In an intermetallic compound, boride, carbide or silicide of a transition metal, the gap in r²SCAN can be too wide as well as too narrow.", "With spin–orbit coupling a gap in r²SCAN is usually too narrow, so it needn't be nearer the real one than the gap without."], "values": {"mean_charges_e": {"Rb": 0.85, "Au": 0.12, "C": -0.49}, "mean_basin_volumes_Å3": {"Rb": 29.7, "Au": 40.1, "C": 16.4}}, "structure": {"cell": {"a": 4.493, "c": 5.191}, "sites": [["Rb", "1a", 0, 0, 0], ["Au", "1d", 0.5, 0.5, 0.5], ["C", "2h", 0.5, 0.5, 0.1194]], "relaxed_in": "r²SCAN", "starting_structure": "a calculated one from the Materials Project"}, "ground_state": {"method": "r²SCAN", "program": "our DFT code", "energy_above_hull_meV_per_atom": 309, "magnetic_order": "none"}, "notes_on_the_results": {"notes": ["The basins leave out 2% of the cell, where the density is under 0.001 electrons per bohr³."]}, "run_times": {"this_property": ["Our DFT code, r²SCAN single point with Bader charges (4 atoms, 360 k-points): 6 s on 4 vCPUs (AMD EPYC)."]}}